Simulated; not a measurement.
{"material": "amorphous Hf₈₉Al₁₁ oxide", "family": "amorphous high-κ oxides", "design": {"base": "Hf", "second": "Al", "second_percent": 11, "third": null, "third_percent": 0, "fourth": null, "fourth_percent": 0, "nitrogen": 0}, "nominal_atomic_percent": {"Al": 3.74, "Hf": 30.22, "O": 66.04}, "method": "One cell of this glass, which learned potentials quenched from the melt and DFT then relaxed. One cell's values scatter about the glass's. Springs kept the hot anions from pairing. So fast a quench leaves more disorder than a real glass has, and the composition may really crystallise or unmix. VASP then calculated the cells in r²SCAN+rVV10 at one k-point, without spin. A cell counts as relaxed if no force is over 0.15 eV/Å. A learned potential proposes how the ions follow a strain or a field, and directions in which it slides are pinned. That can leave one cell's modulus a fifth too high. The moduli are Voigt's averages, an upper bound. Neighbours are counted within 1.32 times the cation's usual distance to its three nearest anions, and their means are over the cations. The mean bond length averages each kind of bond's median. The formation energy is from the elements' crystals and molecules, whose runs had their own cutoff and k-meshes, with no correction. The electrons' responses are plain r²SCAN's. The spectrum is of independent electrons on a finer mesh, with the empty bands raised by HSE06's shift. Tauc's line is fitted where α is 30,000 to 200,000 per cm, and no gap is given where it ends well below the cells' lowest transitions. The index is at 633 nm, from ε∞ in a finite field, with that spectrum's dispersion.", "check_against_measurements": {"summary": "Against measurements on dense films and bulk glasses of oxides and oxynitrides, this method's mean error, and its root-mean-square error in a change, were: density 1% low and 5% (45 cases); Young's modulus 18% low and 21% (29 cases); index 1% high and 3% (34 cases); dielectric constant κ 3% low and 37% (76 cases); Tauc gap 13% low and 23% (31 cases, and 1 with no value). Over amorphous materials of all sorts, they were 1% high and 2% for 50 bond lengths, and 1% high and 13% for 53 coordination numbers. No formation energy or thermal conductivity was compared.", "properties": {"density": {"bar": "met", "least_change_taken_as_resolved": "12%"}, "Young's modulus": {"bar": "missed, with an error in a change of 21% (23% among films), against a bar of 11% and 64% for predicting no change", "least_change_taken_as_resolved": "26%"}, "refractive index": {"bar": "missed, with an error in a change of 4.1% among films, against a bar of 3.5% and 19% for predicting no change", "least_change_taken_as_resolved": "7%"}, "dielectric constant κ": {"bar": "missed, with an error in a change of 37% (45% among films), against a bar of 15% and 90% for predicting no change", "least_change_taken_as_resolved": "57%"}, "Tauc gap": {"bar": "missed, with an error in a change of 23%, against a bar of 9% and 39% for predicting no change", "least_change_taken_as_resolved": "26%"}, "mean bond length": {"bar": "missed, with an error in a change of 2.7% among films, against a bar of 2% and 22% for predicting no change", "least_change_taken_as_resolved": "4%"}, "mean coordination number": {"bar": "missed, with an error in a change of 13% (15% among films), against a bar of 10% and 69% for predicting no change", "least_change_taken_as_resolved": "17%"}}}, "atoms_in_the_cell": {"Al": 4, "Hf": 31, "O": 68}, "density_g_per_cm3": 9.108, "youngs_modulus_gpa": 139.705, "mean_coordination": 6.4, "mean_bond_length_angstrom": 2.084, "formation_energy_ev_per_atom": -3.69, "bulk_modulus_gpa": 139.568, "shear_modulus_gpa": 52.396, "failures": [], "structure_from_the_learned_potential": {"cubic_cell_side_angstrom": 10.758, "positions_angstrom": {"Al": [[0.71, 9.318, 2.474], [7.267, 0.496, 5.051], [8.784, 3.415, 1.75], [5.238, 4.887, 5.847]], "Hf": [[2.946, 3.375, 5.477], [3.122, 8.905, 7.122], [7.066, 5.817, 2.974], [4.455, 5.351, 0.84], [2.08, 1.064, 8.319], [4.009, 1.602, 0.593], [5.831, 7.547, 9.202], [7.862, 2.923, 7.574], [6.113, 2.634, 3.343], [7.844, 5.202, 9.925], [2.778, 9.304, 10.568], [7.687, 1.147, 10.727], [1.497, 1.523, 3.17], [0.177, 1.364, 0.267], [4.006, 10.414, 4.457], [0.196, 3.719, 7.833], [0.252, 6.524, 5.404], [5.411, 0.435, 8.182], [9.46, 3.098, 4.729], [3.507, 7.057, 3.671], [5.066, 3.646, 8.845], [10.624, 7.872, 8.469], [1.32, 6.407, 0.102], [1.002, 4.806, 2.788], [5.664, 8.752, 1.516], [0.208, 10.377, 5.505], [7.858, 6.192, 6.432], [8.166, 9.753, 7.54], [8.673, 8.495, 4.115], [2.573, 5.97, 7.96], [8.779, 8.802, 0.438]], "O": [[5.885, 0.373, 4.009], [4.335, 10.463, 6.449], [5.17, 6.722, 2.267], [7.232, 7.963, 2.829], [8.152, 5.074, 1.134], [5.849, 2.305, 7.553], [9.782, 8.717, 2.281], [5.72, 5.516, 9.912], [3.066, 5.593, 9.944], [3.772, 5.596, 4.99], [4.956, 3.31, 5.036], [5.675, 4.396, 2.375], [6.795, 0.126, 6.635], [8.899, 8.804, 9.146], [4.541, 1.884, 2.403], [4.065, 10.328, 0.91], [10.295, 7.403, 10.471], [9.147, 4.251, 8.674], [10.686, 4.732, 4.483], [1.725, 10.434, 6.84], [0.233, 5.099, 1.018], [10.682, 8.536, 4.733], [0.757, 2.384, 9.236], [1.548, 7.496, 6.84], [6.41, 5.896, 4.911], [6.342, 9.375, 8.617], [7.037, 3.378, 9.553], [10.174, 9.599, 7.229], [3.446, 8.452, 5.196], [7.096, 7.58, 0.167], [7.756, 8.294, 6.084], [10.407, 2.998, 2.636], [8.943, 6.558, 4.475], [0.412, 0.242, 1.954], [8.82, 10.421, 4.885], [1.498, 6.653, 3.755], [9.808, 6.707, 7.065], [7.14, 10.065, 0.952], [3.724, 1.954, 8.919], [4.469, 3.502, 0.085], [5.709, 1.062, 10.171], [9.3, 2.558, 0.235], [1.386, 4.928, 6.519], [0.765, 5.619, 8.918], [2.214, 3.481, 3.597], [8.085, 4.026, 3.39], [2.029, 1.999, 1.143], [4.362, 8.933, 3.041], [9.769, 2.367, 6.835], [7.508, 6.653, 8.446], [1.729, 10.161, 3.806], [3.881, 4.462, 7.298], [1.418, 10.756, 10.0], [6.421, 4.705, 7.217], [1.803, 2.488, 6.906], [2.709, 5.772, 1.795], [8.006, 1.0, 8.632], [1.676, 8.363, 1.279], [4.463, 7.942, 10.744], [3.611, 10.109, 8.789], [0.102, 1.475, 4.654], [1.883, 7.977, 9.217], [2.985, 1.415, 4.656], [4.242, 7.305, 7.843], [7.417, 2.136, 1.806], [8.684, 4.378, 6.125], [9.413, 10.73, 0.059], [7.606, 2.184, 4.972]]}}, "structure_relaxed_by_dft": {"cubic_cell_side_angstrom": 10.705, "positions_angstrom": {"Al": [[0.698, 9.214, 2.583], [7.25, 0.533, 5.022], [8.687, 3.405, 1.75], [5.235, 4.879, 5.825]], "Hf": [[2.928, 3.377, 5.485], [3.09, 8.866, 7.123], [7.013, 5.789, 2.934], [4.434, 5.336, 0.828], [2.018, 1.071, 8.341], [3.965, 1.586, 0.589], [5.795, 7.488, 9.15], [7.791, 2.864, 7.485], [6.002, 2.601, 3.353], [7.812, 5.148, 9.864], [2.726, 9.253, 10.559], [7.62, 1.165, 10.673], [1.653, 1.49, 3.146], [0.128, 1.393, 0.345], [4.003, 10.362, 4.468], [0.147, 3.694, 7.755], [0.268, 6.488, 5.325], [5.38, 0.413, 8.148], [9.441, 3.072, 4.679], [3.505, 7.048, 3.661], [5.017, 3.609, 8.843], [10.585, 7.842, 8.397], [1.316, 6.339, 0.064], [0.997, 4.739, 2.719], [5.627, 8.722, 1.493], [0.229, 10.399, 5.463], [7.862, 6.152, 6.399], [8.121, 9.704, 7.484], [8.637, 8.482, 4.069], [2.57, 5.924, 7.88], [8.738, 8.763, 0.416]], "O": [[5.883, 0.419, 3.972], [4.324, 10.389, 6.457], [5.138, 6.695, 2.251], [7.185, 7.933, 2.829], [8.061, 5.052, 1.14], [5.758, 2.284, 7.51], [9.71, 8.656, 2.221], [5.7, 5.472, 9.848], [3.068, 5.497, 9.843], [3.78, 5.606, 4.987], [4.94, 3.321, 5.01], [5.6, 4.377, 2.394], [6.749, 0.126, 6.58], [8.887, 8.803, 9.089], [4.364, 1.831, 2.472], [4.05, 10.256, 0.928], [10.239, 7.343, 10.385], [9.075, 4.19, 8.622], [10.637, 4.705, 4.404], [1.701, 10.402, 6.843], [0.192, 5.056, 0.958], [0.032, 8.61, 4.509], [0.639, 2.345, 9.205], [1.525, 7.473, 6.795], [6.421, 5.869, 4.889], [6.312, 9.31, 8.566], [6.978, 3.321, 9.497], [10.119, 9.512, 7.111], [3.427, 8.409, 5.194], [7.048, 7.541, 0.165], [7.726, 8.253, 6.029], [10.322, 2.978, 2.562], [8.977, 6.572, 4.468], [0.447, 0.215, 2.024], [8.803, 10.42, 4.835], [1.513, 6.599, 3.706], [9.786, 6.684, 7.001], [7.087, 10.023, 0.923], [3.643, 1.986, 8.963], [4.51, 3.467, 0.162], [5.646, 1.055, 10.125], [9.187, 2.583, 0.226], [1.389, 4.91, 6.419], [0.763, 5.565, 8.826], [2.224, 3.469, 3.596], [8.036, 4.012, 3.393], [2.003, 2.038, 1.121], [4.389, 8.893, 3.062], [9.711, 2.251, 6.769], [7.496, 6.619, 8.402], [1.895, 10.153, 3.788], [3.902, 4.44, 7.25], [1.379, 10.704, 10.025], [6.46, 4.651, 7.149], [1.789, 2.515, 6.943], [2.667, 5.702, 1.729], [7.918, 0.966, 8.581], [1.662, 8.287, 1.319], [4.416, 7.871, 10.682], [3.563, 10.083, 8.786], [0.203, 1.524, 4.592], [1.892, 7.921, 9.17], [3.018, 1.432, 4.77], [4.226, 7.258, 7.794], [7.316, 2.133, 1.813], [8.812, 4.365, 6.138], [9.356, 0.003, 0.097], [7.549, 2.234, 5.04]]}}, "run_times": ["melt and quench on the learned potential PET-MAD-S 1.6, 6 runs (98 to 103 atoms): 3,979 to 9,677 s each on 4 vCPUs (AMD EPYC, Intel Xeon).", "r²SCAN+rVV10 relaxation in VASP, 6 runs (98 to 103 atoms): 263 to 471 s each on 16 vCPUs (AMD EPYC, Intel Xeon).", "r²SCAN response to a field in VASP, 4 runs (100 to 103 atoms): 785 to 1,707 s each on 16 vCPUs (AMD EPYC, Intel Xeon).", "r²SCAN+rVV10 force constants in VASP, 4 runs (100 to 103 atoms): 533 to 1,133 s each on 16 vCPUs (AMD EPYC, Intel Xeon).", "r²SCAN+rVV10 elastic constants in VASP, 6 runs (98 to 103 atoms): 902 to 1,837 s each on 16 vCPUs (AMD EPYC, Intel Xeon).", "HSE06 levels in VASP, 4 runs (100 to 103 atoms): 156 to 307 s each on 16 vCPUs (AMD EPYC, Intel Xeon).", "r²SCAN optical spectrum in VASP, 4 runs (100 to 103 atoms): 487 to 559 s each on 16 vCPUs (AMD EPYC, Intel Xeon)."]}